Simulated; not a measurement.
{"formula": "Y4Ir2InGe4", "space_group": "C2/m", "property": "optical response and colour of a metal", "method": {"name": "r²SCAN", "program": "dft", "known_error": "In our tests on 21 metals, its reflectance near 633 nm missed the measured one by 4 percentage points in the median, but by 19 to 28 in copper, TiN and AuAl₂, and in an earlier test by 38 in VN."}, "notes": ["The spectrum is that of independent particles, without local fields or spin–orbit coupling. The free electrons' damping isn't calculated, but taken as 0.1 eV. The transitions between bands are smeared by 0.1 eV, and their lifetimes, which would smooth peaks and dips, are left out.", "A reflectance is a flat surface's at normal incidence, and the colour is that of its mirror reflection in daylight. They and ε are means over polarisations. The film is free-standing and has that mean ε, and the sunlight is AM1.5G. The sphere is far smaller than the wavelength, and a value for a range is a mean over photon energy.", "The lowest plasmon is taken as the first energy at which ε₁ rises through zero with an ε₂ under 2, or under 5 if that zero is sharp. The strongest peak of energy loss can lie far higher. Over 8 eV ε₁ often grazes zero, so the plasmon can be many eV wide, and another zero could have counted. Its energy hasn't been tested against measurement."], "values": {"unscreened_plasma_energy_of_free_electrons_eV": 2.4, "least_unscreened_plasma_energy_over_polarisations_eV": 2.1, "polarisation_of_plasmon_and_onset": "in the direction in which the crystal conducts best", "lowest_plasmon_eV": 15.42, "interband_onset_eV": null, "reflectance_percent": {"450 nm": 49, "550 nm": 48, "633 nm": 49, "650 nm": 49}, "permittivity_at_633_nm": {"ε1": 6.5, "ε2": 19}, "interband_ε2": {"0.5 eV": 40, "0.75 eV": 24, "1 eV": 17, "1.25 eV": 26, "1.5 eV": 24, "2 eV": 19, "3 eV": 16, "5 eV": 9.1}, "colour_CIELAB": {"L*": 75, "a*": 1, "b*": 0, "C*": 1}, "sunlight_absorbed_by_an_opaque_piece_percent": 49, "daylight_through_a_10_nm_film_percent": 24, "width_of_hyperbolic_range_eV": 0.0, "absorption_of_a_small_sphere_in_water_um2_per_um3": {"400 to 700 nm": 12, "700 to 1350 nm": 4.5}, "mean_interband_ε2_from_800_to_2500_nm": 25}, "structure": {"cell": {"a": 15.726, "b": 4.273, "c": 7.002, "beta": 106.84}, "sites": [["Y", "4i", 0.3454, 0, 0.0697], ["Y", "4i", 0.4131, 0, 0.6159], ["Ir", "4i", 0.2194, 0, 0.6288], ["In", "2a", 0, 0, 0], ["Ge", "4i", 0.0644, 0, 0.6589], ["Ge", "4i", 0.2006, 0, 0.2559]], "relaxed_in": "r²SCAN", "starting_structure": "a guess, made by putting other elements into another crystal's structure, and relaxing or resizing it with learned potentials"}, "ground_state": {"method": "r²SCAN", "program": "dft", "energy_above_hull_meV_per_atom": 17, "magnetic_order": "none"}, "notes_on_the_results": {"notes": ["The free electrons' plasma energy is 2.40 eV (2.7 at 31° from c, 2.4 along b and 2.1 at 15° from a). The plasmon is given for light polarised in the direction in which the crystal conducts best. That polarisation's ε₁ first rises through zero at 0.86 eV, but with an ε₂ of 20 that is too damped to count as a plasmon. The lowest zero that is sharp, or has little loss, is the plasmon at 15.42 eV.", "Up to 8 eV, the mean ε₂ of the transitions between bands has a local peak of 28 at 1.4 eV. For light polarised in the direction in which the crystal conducts best, the ε₂ of the transitions between bands is already over 1 at 0.3 eV, the lowest energy that is looked at, so no onset is given. A clear window, in which it stays under 1 just above the plasmon, is looked for only where the plasmon lies under 5 eV.", "At 633 nm, depending on the polarisation, the reflectance runs from 45 to 53%, a contrast of 9 points by the unrounded values.", "The absorption of a small sphere of it in water has no strong, clear peak between 0.5 and 5 eV, but rises to 54 μm² per μm³ by 5 eV. The sphere's plasmon needs ε₁ near −3.5 and a small ε₂.", "From 3.45 eV to 5.61 eV, ε₁ is negative for one polarisation and positive for another, and that is the widest of several such stretches. But to count as hyperbolic it has to be larger in size than ε₂ in both, and no such range is 0.05 eV wide. Within that stretch it comes nearest at 3.69 eV, where ε is −1.5 + 12i at 32° from a and 1.4 + 12i at 15° from c."]}, "run_times": {"this_property": ["r²SCAN single point with independent-particle optics (11 atoms, 288 k-points, 169 bands, k·p interpolation between the k-points): 54 s on 16 vCPUs (AMD EPYC)."]}}